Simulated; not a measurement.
{"formula": "Ag2NiF5", "space_group": "Pbam", "property": "plasma frequency and Fermi velocity", "method": {"name": "r²SCAN+U (U = 2.4 eV on Ni)", "program": "The DFT code and BoltzTraP2 26.3.1", "known_error": "In our tests on 28 metals, its plasma frequencies missed the measured ones by 13% in the median and were mostly too high, most of all in the magnets Fe and FeSn, at 1.7 and 2.6 times the measured."}, "notes": ["BoltzTraP2 interpolated the bands from 1245 irreducible k-points. The sums over the Fermi surface are at 300 K, without spin–orbit coupling. The plasma frequency is Drude's, unscreened. All electrons are taken to have one mean free path λ, which isn't calculated. Correlations that make electrons heavier are left out.", "These figures depend on the U, and this method can leave a real Mott insulator metallic.", "These are the figures of the magnetic order that is given, and can change much with that order.", "The remaining notes are on the crystal's structure and ground state.", "r²SCAN+U can choose the wrong magnetic order, or give one to a crystal that really has none."], "caution": "Some of these results are doubtful; see the notes after them.", "values": {"plasma_frequency_eV": 0.83, "rms_fermi_velocity_1e5_m_per_s": 1.46, "resistivity_times_mean_free_path_1e-16_ohm_m2": 113, "lowest_plasma_frequency_eV": 0.41, "highest_plasma_frequency_eV": 1.1, "resistivity_times_mean_free_path_along_best_axis_1e-16_ohm_m2": 67.2, "resistivity_times_mean_free_path_along_worst_axis_1e-16_ohm_m2": 329, "spin_polarisation_of_current_percent": -100}, "structure": {"cell": {"a": 6.487, "b": 9.491, "c": 3.138}, "sites": [["Ag", "4g", -0.0141, 0.3265, 0], ["Ni", "2b", 0, 0, 0.5], ["F", "2d", 0, 0.5, 0.5], ["F", "4g", 0.1572, 0.9193, 0], ["F", "4h", 0.1558, 0.1828, 0.5]], "relaxed_in": "r²SCAN+U (U = 2.4 eV on Ni)", "starting_structure": "a calculated one from the Alexandria database"}, "ground_state": {"method": "r²SCAN+U", "program": "dft", "energy_above_hull_meV_per_atom": 36, "magnetic_order": "ferromagnetic"}, "notes_on_the_results": {"notes": ["The plasma frequency is 1.10 eV along c, 0.81 along b and 0.41 along a, with a root mean square of 0.83.", "The resistivity times λ is 67.2 × 10⁻¹⁶ Ω m² along c, 115 along b and 329 along a, with a harmonic mean of 113.", "The mean plasma frequency is 0.00 eV for the majority spin and 0.83 eV for the minority spin, which add in squares. In these sums the two spins have 0.00 and 0.15 states per eV and atom. With one relaxation time, the current's spin polarisation is 100%, in favour of the minority spin.", "In this method it has few carriers, whose number rests on a slight overlap of the bands, so these figures are only rough.", "The remaining notes are on the crystal's structure and ground state.", "The crystal comes out as a metal with its U, which suits insulators: a U favours moments, and an order of charges or orbitals that would open a gap can be missed."]}, "run_times": {"this_property": ["r²SCAN+U single point with band energies, 11 runs (16 atoms, 480 k-points, spin-polarised): from 24 s (bands at 84 k-points) to 85 s (bands at 320 k-points) on 16 vCPUs (AMD EPYC), summing to 8.4 min.", "BoltzTraP2, band interpolation and Boltzmann transport, 4 runs (16 atoms, 10 bands): from 4 s (84 irreducible k-points) to 10 s (1,245 irreducible k-points) on 4 vCPUs (AMD EPYC), summing to 22 s.", "Together these used 2.3 vCPU-hours."]}}